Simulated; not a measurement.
{"formula": "NaH3Se2O6", "space_group": "P2_1/c", "property": "relaxed structure and ground state", "method": {"name": "r²SCAN+rVV10", "program": "dft", "in_general": "The crystal is relaxed with density functional theory in a plane-wave PAW code, using r²SCAN+rVV10, with spin. That is r²SCAN, a meta-GGA functional, with the nonlocal rVV10 term for dispersion forces. DFT starts from a learned potential's guess (PET-MAD or PET-OMat) where that lies near the starting structure, and from the starting structure too where the guess goes far. A few collinear magnetic orders are tried wherever a moment survives, and the relaxation keeps the starting symmetry unless such an order lowers it. All this is at 0 K, for perfectly ordered crystals, without zero-point energy, spin–orbit coupling or a Hubbard U.", "caveats": ["In the real crystal, each H lies in one of two places at random. Here a third of them lie midway between those places, and the rest in one of them."]}, "structure": {"cell": {"a": 5.772, "b": 4.688, "c": 11.557, "beta": 118.69}, "sites": [["Na", "2a", 0, 0, 0], ["H", "2b", 0.5, 0, 0], ["H", "4e", 0.2761, 0.0407, 0.6665], ["Se", "4e", 0.3246, 0.6088, 0.8312], ["O", "4e", 0.1373, 0.7074, 0.1937], ["O", "4e", 0.3318, 0.6829, 0.4547], ["O", "4e", 0.3554, 0.2118, 0.6431]], "relaxed_in": "r²SCAN+rVV10", "starting_structure": "a calculated one from the Materials Cloud three-dimensional crystals database, as copied in the data set Massive Atomic Diversity", "before_relaxation": {"space_group": "P2_1/c", "cell": {"a": 5.742, "b": 4.739, "c": 11.572, "beta": 118.09}, "sites": [["Na", "2a", 0, 0, 0], ["H", "2b", 0.5, 0, 0], ["H", "4e", 0.2693, 0.029, 0.672], ["Se", "4e", 0.331, 0.6072, 0.8315], ["O", "4e", 0.1386, 0.7033, 0.1956], ["O", "4e", 0.3416, 0.6914, 0.4582], ["O", "4e", 0.3522, 0.2077, 0.6484]]}}, "values": {"volume_Å3_per_atom": 11.43, "density_g_per_cm3": 3.39, "formation_energy_eV_per_atom": -1.114, "cohesive_energy_eV_per_atom": 3.67, "band_gap_eV": 4.69, "least_direct_gap_eV": 4.87, "magnetic_order": "none"}, "notes_on_the_results": {"notes": ["Relaxed NaH₃Se₂O₆: space group P2_1/c, 24 atoms in the primitive cell, 11.43 Å³ per atom, 3.39 g/cm³", "Neighbours: Na has 6 O (2 at 2.35, 2 at 2.37 and 2 at 2.41 Å) [NaO₆ octahedron, angles 81 to 99°]. H1 has 2 O at 1.21 Å (180° apart). H2 has 1 O at 1.02 Å, and faces 1 O at 1.53 Å (O–H···O 176°). Se has 3 O (1 at 1.67, 1 at 1.71 and 1 at 1.79 Å) [SeO₃ trigonal pyramid]. O1 has 1 H at 1.53 Å on another atom, 1 Se at 1.67 Å and 1 Na at 2.41 Å. O2 has 1 H at 1.21 Å, 1 Se at 1.71 Å and 1 Na at 2.37 Å. O3 has 1 H at 1.02 Å, 1 Se at 1.79 Å and 1 Na at 2.35 Å.", "Formation energy: −1.114 eV per atom, from bcc Na (space group Im-3m), H₂ molecules, trigonal Se (space group P3_121) and O₂ molecules.", "Magnetism: no moments survive from a start with parallel spins.", "Band gap (r²SCAN+rVV10): 4.69 eV, indirect, from the zone-boundary point k = (0, 0.5, 0.5) to a point near k = (0.5, 0.17, 0). The least direct gap is 4.87 eV, at a point near k = (0.5, 0.21, 0). Here k is in the reciprocal axes of the conventional cell."]}, "run_times": {"this_calculation": ["The learned potential PET-MAD, first guess at the structure, which DFT may not use (24 atoms): 14 s on 4 vCPUs (AMD EPYC).", "r²SCAN+rVV10 single point, 2 runs (24 atoms): 10 s (144 k-points) and 13 s (36 k-points, spin-polarised) on 16 vCPUs (Intel Xeon).", "r²SCAN+rVV10 relaxation (24 atoms, 36 k-points, 9 steps): 33 s on 16 vCPUs (Intel Xeon).", "r²SCAN+rVV10 single point with band energies, 2 runs (24 atoms, 36 k-points): 11 s (bands at 46 k-points) and 14 s (bands at 94 k-points) on 16 vCPUs (Intel Xeon).", "Together these used 23 vCPU-minutes."]}}